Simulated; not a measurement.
{"material": "amorphous SiO₂/largely crystalline HfO₂ with an oxide layer of 75% Dy and 25% Ba", "family": "dipole layers between amorphous silica and largely crystalline hafnia", "design": {"dopant": "Dy", "codopant": "Ba", "share": 25}, "added_cations_1e14_per_cm2": {"Ba": 1.81, "Dy": 5.44}, "method": "Learned potentials made this structure. NEP89 quenched the two films, and PET-MAD relaxed them, and then, with every mass set to 25 u, melted the middle of the stack at 5000 K, held it at 3200 K for 4.5 ps, cooled it to 1400 K in 9 ps and then to 100 K, and relaxed it. r²SCAN in our DFT code at 500 eV (PAW, Γ point, dipole correction) then relaxed it for up to 12 steps, towards 0.12 eV/Å. Atoms tagged 0 stayed where the potentials put them, and those tagged 2 moved as one body. The undoped stacks' and crystalline oxides' values were calculated beforehand in our DFT code, with the same PAW files. A threshold shift is the vacuum step of a blank, which is the same stack with a layer of HfO₂, less this stack's. The learned potential is poor for open 4f shells, so it melted Y in place of Dy, and only the DFT relaxation tells the two apart. There Dy is trivalent, with its 4f electrons held in the core, so their levels are left out of the gap.", "check_against_measurements": "This method missed its check: for six elements, differences between mean shifts were 0.32 V off, where 0.25 was allowed and predicting no change gives 0.44. That supports a large change's direction, and not its size. The other quantities are unchecked. No measured shift was compared for Ba. Measured with Dy alone, in other stacks: about −0.25 V from a 1 nm cap, of which an unknown share reached the interface (Van Elshocht et al., Journal of Vacuum Science and Technology B 27, 209, 2009).", "limits": "There is no silicon channel, gate metal or fixed charge, and the layer was put at the interface by hand. The potentials have no explicit long-range electrostatics. PET-MAD's energies favour large dipoles more than r²SCAN's do, so it probably exaggerates differences between layers. The slab's free faces can set its gap. The melt's height is fixed by an assumed volume for each oxide, which the added thickness mostly repeats.", "note": "This is one small glass. Its step scatters from glass to glass by 0.6 to 1.2 V, depending on the layer, so only the mean of many is a prediction. A state's shares are as our DFT code divides it among the atoms, and another division would give other shares.", "caution": "Some of these results are doubtful; see the notes after them.", "zero_of_the_shifts": "The blank only adds HfO₂ to HfO₂, which should shift nothing, yet its vacuum step lies 0.26 ± 0.05 V from that of the stack with no layer, for an unknown cause. So the zero of these shifts is unsure by about that much, and those from the blank were mostly more negative than the measured ones.", "threshold_shift_of_all_cells_V": {"mean": -0.667, "standard_error": 0.075, "cells": 128, "mean_from_the_stack_with_no_layer": -0.402}, "r2SCAN": {"vacuum_step_hafnia_less_silica_eV": 0.184, "slab_gap_eV": 3.859, "highest_filled_state_shares": {"Si": 0.0, "O": 0.95, "Hf": 0.05, "Ba": 0.0, "Dy": 0.0}, "lowest_empty_state_shares": {"Si": 0.2, "O": 0.69, "Hf": 0.01, "Ba": 0.04, "Dy": 0.06}, "threshold_shift_V": -2.159, "largest_force_left_eV_per_angstrom": 0.933, "dopants": {"Ba": {"effective_coordination_number": 3.98, "oxygen_bond_angstrom": 2.592, "share_of_its_oxygens_on_Si": 0.12, "share_of_its_oxygens_on_Hf": 0.75}, "Dy": {"effective_coordination_number": 5.01, "oxygen_bond_angstrom": 2.227, "share_of_its_oxygens_on_Si": 0.33, "share_of_its_oxygens_on_Hf": 0.57}}, "Si_O_Si_bridges": 45, "oxygens_on_one_Si": 6, "O_O_bonds": 0}, "structure_from_the_learned_potentials": {"cell_angstrom": [10.5, 10.5, 30.0], "elements": "Si Si O O O Si O Si Si O O Si O O Si O O O O O O Si O O Si Si Si Si O O O Si O O O O Si O Si O O O O O Si O O O Si O O Si O Si O O Si O O O Si O Si O O O O O Si O Si O O O O Hf O Hf O Hf O O Hf O Hf Hf O O Hf O O O Hf O Hf O Hf O O O Hf O Hf O Hf Hf O Hf O O O O O O O O O O O O Hf O O O O Hf Hf O O Hf O O O Hf Hf Hf O Hf O O Hf O O O O O Ba O Ba O O O Dy O Dy Dy Dy Dy O O O O Dy", "tags": "0110110001000111101101101011110110011101111111001001001110100000110001002121111122221222211212122111112211122121112121212212121212222122211122111111111111111111111", "positions_angstrom": [[5.265, 9.789, 6.524], [7.522, 5.802, 9.54], [0.947, 5.541, 13.599], [4.364, 3.748, 6.929], [8.665, 5.455, 10.654], [1.914, 5.737, 12.272], [2.082, 4.79, 7.579], [4.171, 7.804, 8.537], [0.012, 1.104, 7.251], [3.235, 9.668, 12.238], [4.382, 6.175, 8.257], [0.307, 8.926, 6.259], [2.952, 1.602, 7.734], [10.427, 0.478, 14.453], [8.711, 8.998, 11.39], [7.019, 0.009, 15.092], [6.445, 1.318, 12.618], [5.263, 8.869, 7.901], [10.247, 3.921, 11.952], [9.094, 1.496, 12.369], [6.665, 4.502, 9.049], [3.754, 8.222, 11.721], [1.78, 2.928, 9.481], [0.81, 10.486, 6.362], [10.274, 0.513, 12.835], [8.231, 9.89, 6.496], [10.301, 4.282, 13.568], [6.512, 7.072, 11.874], [2.92, 4.47, 12.2], [1.192, 0.901, 12.177], [0.596, 0.721, 8.749], [7.657, 1.26, 11.61], [9.41, 1.993, 16.368], [3.448, 6.298, 5.888], [4.139, 8.991, 5.598], [7.804, 7.991, 12.295], [2.733, 0.645, 11.811], [7.45, 2.4, 10.461], [2.056, 1.378, 9.067], [2.779, 7.11, 12.411], [9.326, 8.27, 10.09], [8.921, 4.718, 14.227], [6.531, 6.906, 10.246], [3.61, 1.845, 12.492], [10.185, 4.891, 10.633], [3.545, 2.063, 18.49], [1.498, 8.148, 5.468], [10.365, 4.466, 9.056], [0.223, 1.822, 15.457], [6.758, 9.815, 5.838], [2.825, 8.132, 7.679], [6.156, 3.223, 9.931], [8.307, 6.558, 8.349], [2.994, 7.885, 6.071], [3.881, 8.063, 10.12], [2.883, 0.622, 10.203], [4.155, 3.435, 12.386], [8.932, 0.849, 6.888], [9.908, 9.473, 12.406], [9.318, 9.075, 5.57], [3.603, 5.219, 7.149], [0.397, 2.699, 7.14], [4.455, 2.186, 7.535], [5.073, 0.924, 6.698], [5.129, 3.609, 11.12], [0.948, 5.9, 10.966], [5.297, 2.321, 8.934], [10.45, 8.149, 7.678], [1.056, 3.74, 8.249], [5.248, 8.046, 12.387], [9.045, 8.014, 8.507], [8.076, 9.159, 7.929], [2.121, 5.723, 24.472], [2.237, 8.776, 17.059], [9.117, 5.723, 24.469], [9.19, 8.597, 19.155], [5.551, 7.173, 20.666], [3.928, 5.909, 20.396], [0.383, 7.408, 18.82], [7.274, 0.891, 20.391], [9.11, 2.913, 24.528], [2.116, 0.472, 24.478], [0.368, 1.764, 24.106], [0.372, 0.511, 22.523], [9.192, 3.447, 19.197], [9.123, 9.602, 23.009], [9.122, 0.474, 24.48], [0.367, 3.237, 22.72], [3.869, 7.012, 24.104], [7.849, 10.283, 10.921], [9.166, 7.124, 20.643], [5.618, 8.162, 24.531], [7.355, 5.994, 20.447], [5.614, 0.472, 24.465], [2.052, 8.568, 19.139], [7.377, 0.505, 22.522], [2.12, 4.35, 23.001], [9.13, 4.566, 20.893], [2.137, 1.888, 20.693], [1.594, 1.472, 16.193], [5.436, 3.169, 18.23], [5.522, 1.941, 20.165], [9.114, 4.348, 23.003], [7.355, 5.759, 22.522], [0.391, 6.035, 20.391], [3.856, 0.807, 20.391], [9.029, 1.918, 20.592], [5.612, 4.352, 23.005], [2.121, 2.915, 24.529], [7.313, 7.569, 19.083], [2.119, 8.165, 24.53], [5.618, 9.938, 20.846], [2.092, 9.852, 20.817], [0.357, 2.196, 18.921], [7.373, 8.483, 22.72], [7.439, 2.424, 18.603], [5.614, 5.72, 24.483], [3.876, 9.95, 18.882], [3.857, 0.503, 22.517], [7.959, 5.076, 18.693], [5.62, 9.594, 23.001], [5.611, 2.913, 24.529], [2.131, 7.074, 20.624], [3.87, 8.479, 22.712], [0.326, 9.929, 18.882], [3.864, 1.763, 24.098], [2.051, 3.321, 19.262], [3.866, 3.227, 22.704], [3.838, 7.362, 18.876], [7.368, 7.012, 24.106], [0.372, 8.483, 22.709], [0.373, 5.76, 22.517], [7.361, 3.233, 22.71], [0.312, 0.748, 20.4], [0.372, 7.016, 24.1], [2.12, 9.601, 23.003], [3.873, 5.756, 22.52], [5.529, 8.599, 19.18], [4.887, 3.579, 13.828], [5.681, 4.669, 20.755], [7.364, 1.766, 24.1], [9.124, 8.163, 24.532], [0.445, 4.664, 18.87], [6.679, 6.743, 15.066], [2.164, 4.56, 20.874], [3.735, 4.603, 18.722], [3.759, 6.263, 16.664], [5.882, 4.662, 16.866], [0.226, 8.492, 15.551], [9.097, 9.889, 20.842], [5.669, 8.204, 17.094], [4.202, 10.175, 15.028], [7.666, 0.844, 16.95], [0.455, 3.041, 14.381], [6.768, 4.772, 14.371], [7.381, 6.604, 17.126], [3.233, 0.293, 16.881], [5.344, 1.384, 14.421], [5.566, 1.845, 16.684], [8.872, 8.29, 17.101], [7.357, 10.138, 18.804], [6.391, 5.651, 12.518], [5.893, 8.761, 14.928]]}, "structure_after_r2SCAN": {"cell_angstrom": [10.5, 10.5, 30.0], "elements": "Si Si O O O Si O Si Si O O Si O O Si O O O O O O Si O O Si Si Si Si O O O Si O O O O Si O Si O O O O O Si O O O Si O O Si O Si O O Si O O O Si O Si O O O O O Si O Si O O O O Hf O Hf O Hf O O Hf O Hf Hf O O Hf O O O Hf O Hf O Hf O O O Hf O Hf O Hf Hf O Hf O O O O O O O O O O O O Hf O O O O Hf Hf O O Hf O O O Hf Hf Hf O Hf O O Hf O O O O O Ba O Ba O O O Dy O Dy Dy Dy Dy O O O O Dy", "tags": "0110110001000111101101101011110110011101111111001001001110100000110001002121111122221222211212122111112211122121112121212212121212222122211122111111111111111111111", "positions_angstrom": [[5.265, 9.789, 6.524], [7.533, 5.792, 9.526], [1.073, 5.539, 13.573], [4.364, 3.748, 6.929], [8.717, 5.511, 10.61], [1.978, 5.671, 12.207], [2.082, 4.79, 7.579], [4.171, 7.804, 8.537], [0.012, 1.104, 7.251], [3.476, 9.59, 12.164], [4.382, 6.175, 8.257], [0.307, 8.926, 6.259], [2.952, 1.602, 7.734], [10.392, 0.478, 14.417], [8.622, 9.019, 11.462], [7.38, -0.165, 14.533], [7.08, 2.138, 12.869], [5.263, 8.869, 7.901], [10.206, 4.01, 12.0], [9.477, 1.487, 12.025], [6.665, 4.502, 9.049], [3.847, 8.102, 11.704], [1.782, 2.924, 9.48], [0.81, 10.486, 6.362], [10.393, 0.417, 12.802], [8.231, 9.89, 6.496], [10.434, 4.292, 13.62], [6.595, 6.865, 11.832], [2.946, 4.383, 12.119], [1.396, 0.656, 12.307], [0.596, 0.721, 8.749], [7.9, 1.454, 11.637], [9.895, 2.0, 16.396], [3.448, 6.298, 5.888], [4.139, 8.991, 5.598], [7.788, 7.908, 12.327], [2.887, 0.531, 11.777], [7.532, 2.365, 10.334], [2.056, 1.378, 9.067], [2.792, 7.066, 12.376], [9.205, 8.376, 10.094], [9.155, 4.779, 14.448], [6.561, 6.922, 10.199], [3.789, 1.727, 12.398], [10.204, 4.904, 10.63], [4.116, 1.607, 18.036], [1.498, 8.148, 5.468], [10.365, 4.466, 9.056], [0.579, 1.748, 15.326], [6.758, 9.815, 5.838], [2.825, 8.132, 7.679], [6.192, 3.203, 9.918], [8.307, 6.558, 8.349], [2.994, 7.885, 6.071], [3.904, 8.013, 10.106], [2.884, 0.576, 10.166], [4.183, 3.354, 12.373], [8.932, 0.849, 6.888], [9.91, 9.41, 12.394], [9.318, 9.075, 5.57], [3.603, 5.219, 7.149], [0.397, 2.699, 7.14], [4.455, 2.186, 7.535], [5.073, 0.924, 6.698], [5.167, 3.522, 11.114], [1.01, 5.861, 10.916], [5.297, 2.321, 8.934], [10.45, 8.149, 7.678], [1.056, 3.74, 8.249], [5.284, 7.732, 12.368], [9.045, 8.014, 8.507], [8.076, 9.159, 7.929], [2.705, 5.21, 23.888], [2.793, 8.333, 16.507], [9.7, 5.21, 23.884], [9.746, 8.138, 18.579], [6.148, 6.651, 20.122], [4.49, 5.465, 19.808], [0.937, 6.935, 18.237], [7.866, 0.449, 19.846], [9.694, 2.4, 23.944], [2.699, -0.041, 23.894], [0.951, 1.251, 23.522], [0.955, -0.002, 21.938], [9.788, 2.929, 18.511], [9.707, 9.089, 22.424], [9.705, -0.039, 23.896], [0.951, 2.724, 22.136], [4.452, 6.5, 23.52], [7.672, 10.335, 11.256], [9.737, 6.665, 20.063], [6.202, 7.65, 23.947], [7.984, 5.497, 19.821], [6.198, -0.041, 23.88], [2.621, 8.07, 18.595], [7.96, -0.008, 21.938], [2.703, 3.837, 22.416], [9.714, 4.083, 20.281], [2.707, 1.408, 20.206], [2.042, 1.247, 15.718], [5.964, 2.834, 17.946], [6.065, 1.46, 19.734], [9.698, 3.835, 22.418], [7.938, 5.246, 21.938], [0.934, 5.536, 19.801], [4.413, 0.329, 19.865], [9.641, 1.435, 19.984], [6.195, 3.84, 22.42], [2.705, 2.402, 23.945], [7.889, 7.082, 18.482], [2.702, 7.652, 23.946], [6.22, 9.449, 20.271], [2.651, 9.352, 20.248], [1.007, 1.691, 18.386], [7.957, 7.97, 22.135], [7.924, 1.99, 18.193], [6.198, 5.208, 23.898], [4.412, 9.473, 18.354], [4.44, -0.01, 21.933], [8.626, 4.638, 18.05], [6.203, 9.081, 22.417], [6.195, 2.4, 23.945], [2.693, 6.588, 20.041], [4.453, 7.966, 22.127], [0.918, 9.472, 18.267], [4.447, 1.25, 23.514], [2.62, 2.848, 18.763], [4.449, 2.714, 22.119], [4.429, 6.898, 18.307], [7.952, 6.499, 23.522], [0.955, 7.97, 22.125], [0.957, 5.247, 21.933], [7.945, 2.72, 22.125], [0.896, 0.258, 19.841], [0.955, 6.504, 23.516], [2.704, 9.088, 22.418], [4.457, 5.243, 21.936], [6.104, 8.128, 18.657], [4.828, 3.526, 13.83], [6.28, 4.128, 19.908], [7.948, 1.253, 23.516], [9.707, 7.65, 23.948], [1.05, 4.184, 18.275], [6.671, 6.317, 14.688], [2.734, 4.099, 20.321], [4.24, 4.164, 18.158], [4.311, 5.761, 16.049], [6.439, 4.19, 16.402], [0.79, 8.161, 15.065], [9.692, 9.399, 20.26], [6.297, 7.979, 16.637], [4.602, 9.886, 14.67], [8.134, 0.523, 16.46], [0.671, 3.003, 14.258], [6.973, 4.305, 14.072], [8.0, 6.146, 16.483], [3.596, -0.113, 16.495], [5.642, 1.19, 14.284], [6.097, 1.452, 16.34], [9.415, 7.868, 16.486], [8.012, 9.724, 18.233], [6.647, 5.359, 12.234], [6.297, 8.503, 14.598]]}, "notes_on_the_results": {"known_limit": "Where our DFT code holds a lanthanide's 4f shell in the core, it uses pslibrary's PAW files with an added f projector. That projector was set by agreement with VASP, so a repeat in VASP isn't wholly independent. "}, "run_times": ["melt and quench of 2 cells with the learned potential PET-MAD, 64 runs (163 atoms): 2,041 to 4,757 s each on 4 vCPUs (AMD EPYC, Intel Xeon).", "r²SCAN relaxation in our DFT code, 128 runs (163 atoms): 119 to 1,450 s each on 16 vCPUs (AMD EPYC, Intel Xeon).", "HSE06 single point in our DFT code, 4 runs (163 atoms): 458 to 1,595 s each on 16 vCPUs (AMD EPYC, Intel Xeon)."]}